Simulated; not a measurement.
{"formula": "AgPdTi2F11", "space_group": "C2/m", "property": "a calculation that gave no result", "of": {"calculation": "the vibrations' shifts with pressure"}, "method": {"name": "the vibrations' shifts with pressure, for the crystal as relaxed in r²SCAN", "program": "dft"}, "notes": ["The remaining notes are on the crystal's structure and ground state.", "r²SCAN can choose the wrong magnetic order, or give one to a crystal that really has none."], "caution": "The crystal's structure or ground state is in some doubt; see the notes after the results.", "structure": {"cell": {"a": 9.153, "b": 6.783, "c": 7.443, "beta": 116.29}, "sites": [["Ag", "2a", 0, 0, 0], ["Pd", "2c", 0, 0, 0.5], ["Ti", "4i", 0.493, 0, 0.7641], ["F", "2d", 0, 0.5, 0.5], ["F", "4g", 0, 0.3392, 0], ["F", "4i", 0.2651, 0, 0.6575], ["F", "4i", 0.288, 0, 0.1107], ["F", "8j", 0.0178, 0.2236, 0.3043]], "relaxed_in": "r²SCAN", "starting_structure": "a calculated one from the Open Quantum Materials Database"}, "ground_state": {"method": "r²SCAN", "program": "dft", "energy_above_hull_meV_per_atom": 31, "magnetic_order": "antiferromagnetic"}, "notes_on_the_results": {"notes": ["No shifts with pressure are given, since the cell has a strain that costs next to nothing.", "The remaining notes are on the crystal's structure and ground state.", "Without a U, the gap in r²SCAN of a compound with moments on an open d shell can be several times too narrow."]}, "run_times": {"this_calculation": ["r²SCAN relaxation in a fixed cell, 7 runs (30 atoms, 112 k-points, spin-polarised): from 2.3 min (5 steps) to 5.3 min (8 steps) on 16 vCPUs (AMD EPYC), summing to 25 min."]}}